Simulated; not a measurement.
{"series": "Ga on Sb's site in different crystals", "what_changes": "the host, in order of its band gap", "about": "These values are gathered from the members' own records, and the series may have further members that aren't given here. A pair of members is compared in the methods that have both. The methods disagree on it if two put it in opposite orders, each by more than any stated margin, and it's otherwise too close to tell if one is within that margin. Signs are counted likewise. A percentage is null where the mean size is within the margin. Agreement between methods doesn't show that they're right.", "quantities": [{"quantity": "the acceptor level, at which it turns negative, in eV above the valence-band top", "methods_and_checks": ["Each member is one guest atom in a supercell at one k-point, corrected for the cell's size, and usually by a larger cell in r²SCAN, which in narrow gaps has four. With VASP its structures were searched for in PBEsol and relaxed in r²SCAN, with rVV10 where that is named. The hybrids HSE06 and DD-RSH-CAM, in our DFT code, start mainly from those and from each other's, and r²SCAN's levels are set against HSE06's band edges, so the three aren't independent. Spin–orbit coupling is left out. Where an element has several sites, members may be on different ones. A value that isn't settled is left out, and the members' own records have further doubts. On 104 measured levels r²SCAN was 14% of the gap off on average, which passed our mark. It missed on 3d metals on a site and in Ge. On 105 measured levels HSE06 was 13% of the gap off on average, which passed our mark. It missed on 3d metals on a site, on interstitials and in Ge. On 98 measured levels DD-RSH-CAM was 16% of the gap off on average, which passed our mark. It missed on 3d metals on a site, on interstitials, in Ge, on single acceptors, on interstitial hydrogen and on 3d metals. The tests of the method as it's run here weren't blind: the calculation, and our rules for which values count, were refined after results on those cases had been seen, though nothing was fitted to them. In earlier blind tests against measurement, all three passed our mark on hydrogen and missed it on single donors, and r²SCAN passed it on 3d metals and missed it on single acceptors. A level in the gap is never negative, so the tally of signs says nothing here."], "members": [{"member": "Sb2Te3 (R-3m)", "r²SCAN+rVV10": 0.14, "HSE06": 0.16, "DD-RSH-CAM": 0.07}, {"member": "BiSbTe3 (P2/m)", "note": "It is (0/−2) in each method.", "r²SCAN+rVV10": 0.4, "HSE06": 0.43, "DD-RSH-CAM": 0.31}, {"member": "Sb2Se3 (Pnma)", "note": "It is (0/−2) in each method.", "r²SCAN+rVV10": 1.22, "HSE06": 1.27, "DD-RSH-CAM": 1.24}, {"member": "Sb2S3 (Pnma)", "note": "It is (0/−2) in each method.", "r²SCAN+rVV10": 1.53, "HSE06": 1.55, "DD-RSH-CAM": 1.58}], "agreement": {"margin": 0.05, "all methods": {"on_each_member's_sign": {"agree": 4, "disagree": 0}, "on_each_pair's_order": {"agree": 6, "disagree": 0}}, "HSE06 against r²SCAN+rVV10": {"on_each_member's_sign": {"agree": 4, "disagree": 0}, "on_each_pair's_order": {"agree": 6, "disagree": 0}, "mean_difference": 0.03, "mean_absolute_difference_as_percent_of_the_mean_size": 3.6, "mean_absolute_difference_in_changes_between_members_as_percent_of_their_mean_size": 2.0}, "DD-RSH-CAM against r²SCAN+rVV10": {"on_each_member's_sign": {"agree": 4, "disagree": 0}, "on_each_pair's_order": {"agree": 6, "disagree": 0}, "mean_difference": -0.0225, "mean_absolute_difference_as_percent_of_the_mean_size": 7.0, "mean_absolute_difference_in_changes_between_members_as_percent_of_their_mean_size": 10.2}}}, {"quantity": "formation energy from the elements at 0 K, with the Fermi level in mid-gap, in eV", "methods_and_checks": ["The guest comes from its element at 0 K, and any atom that it replaces returns to its own, so no compound limits their chemical potentials. The Fermi level is in the middle of HSE06's gap, and each method has its own lowest charge there. The elements have r²SCAN's structures and magnetic orders in each method, but for weak moments and moves worth under 0.05 eV, and any change that r²SCAN found in a larger supercell is added in each. Unless it's noted otherwise, the r²SCAN and rev-vdW-DF2 values are VASP's, shifted by our DFT code's difference from it on single points in r²SCAN. The HSE06 value comes from the same code and supercells as its levels, with no dispersion forces. The rev-vdW-DF2 value comes from single points in VASP on r²SCAN's structures and spins, at each charge within 0.5 eV of the lowest in r²SCAN. HSE06's and rev-vdW-DF2's formation energies haven't been checked against measurements."], "members": [{"member": "Sb2Te3 (R-3m)", "r²SCAN+rVV10": -0.11, "HSE06": -0.23, "rev-vdW-DF2": -0.19}, {"member": "BiSbTe3 (P2/m)", "note": "The charge in mid-gap is 0 in r²SCAN+rVV10, 0 in HSE06, −2 in rev-vdW-DF2.", "r²SCAN+rVV10": -0.02, "HSE06": -0.16, "rev-vdW-DF2": 0.08}, {"member": "Sb2Se3 (Pnma)", "r²SCAN+rVV10": -0.29, "HSE06": -0.43, "rev-vdW-DF2": -0.09}, {"member": "Sb2S3 (Pnma)", "r²SCAN+rVV10": -0.47, "HSE06": -0.6, "rev-vdW-DF2": -0.27}], "agreement": {"margin": 0.1, "all methods": {"on_each_member's_sign": {"agree": 2, "disagree": 0, "too_close_to_tell": 2}, "on_each_pair's_order": {"agree": 3, "disagree": 0, "too_close_to_tell": 3}}, "HSE06 against r²SCAN+rVV10": {"on_each_member's_sign": {"agree": 3, "disagree": 0, "too_close_to_tell": 1}, "on_each_pair's_order": {"agree": 5, "disagree": 0, "too_close_to_tell": 1}, "mean_difference": -0.133, "mean_absolute_difference_as_percent_of_the_mean_size": 59.6, "mean_absolute_difference_in_changes_between_members_as_percent_of_their_mean_size": 4.6}, "rev-vdW-DF2 against r²SCAN+rVV10": {"on_each_member's_sign": {"agree": 2, "disagree": 0, "too_close_to_tell": 2}, "on_each_pair's_order": {"agree": 3, "disagree": 0, "too_close_to_tell": 3}, "mean_difference": 0.105, "mean_absolute_difference_as_percent_of_the_mean_size": 65.2, "mean_absolute_difference_in_changes_between_members_as_percent_of_their_mean_size": 61.4}}}]}